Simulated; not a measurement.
{"formula": "PdCuSb2", "space_group": "P-3m1", "property": "relaxed structure and formation energy", "method": {"name": "r²SCAN", "program": "dft", "known_error": "On compounds other than oxides and halides in our tests, it missed measured formation enthalpies by 0.06 eV per atom and volumes by 1.6% on average. Its competing phases and elements may have used any of our builds. Put on one zero, their energies agreed within 0.13 meV per atom in nine of ten, but about one magnetic run in fifty ended in another state."}, "notes": ["A learned potential took the relaxation's first steps, and DFT finished it. No distortion of lower symmetry was looked for, except any that an order of spins or orbitals brings, so the crystal may be unstable against one.", "The values with spin–orbit coupling rest on a further run, with no atom moved. All the others leave it out.", "The hull is built from a list of measured and predicted phases of these elements, in the same method. Most of those were relaxed by a learned potential and then loosely by DFT, which in a few left the potential's cell as it was.", "In our tests the cohesive energies of 22 transition metals missed by 0.4 eV per atom on average, and a compound carries its elements' errors in proportion.", "The states at the Fermi level are averaged over about 0.1 eV.", "The formation energy is relative to fcc Pd (ferromagnetic in r²SCAN, unlike the real metal; the moments lower that metal by about 10 meV per Pd atom), fcc Cu and rhombohedral Sb.", "Our list of phases has no other structure of this formula, so none was compared."], "structure": {"cell": {"a": 4.184, "c": 5.286}, "sites": [["Pd", "1a", 0, 0, 0], ["Cu", "1b", 0, 0, 0.5], ["Sb", "2d", "1/3", "2/3", 0.2483]], "relaxed_in": "r²SCAN", "before_relaxation": {"source": "a calculated one, made by putting other elements into a structure from the Materials Project or the Crystallography Open Database and relaxing it with the learned potential PET-OMat", "space_group": "P-3m1", "cell": {"a": 4.238, "c": 5.317}, "sites": [["Pd", "1a", 0, 0, 0], ["Cu", "1b", 0, 0, 0.5], ["Sb", "2d", "1/3", "2/3", 0.2421]]}}, "values": {"formation_energy_eV_per_atom": -0.213, "energy_above_hull_meV_per_atom": 45, "cohesive_energy_eV_per_atom": 3.48, "band_gap_eV": 0.0, "states_at_fermi_level_per_eV_per_atom": 0.4, "unenhanced_sommerfeld_coefficient_mJ_per_K2_per_mol_of_atoms": 0.94, "density_g_per_cm3": 8.57, "volume_Å3_per_atom": 20.04, "magnetic_order": "none", "formation_energy_with_spin_orbit_eV_per_atom": -0.209, "band_gap_with_spin_orbit_eV": 0.0, "states_at_fermi_level_with_spin_orbit_per_eV_per_atom": 0.4, "dimensions_of_bonding": 3, "is_polar": false, "nearest_neighbours_Å": {"Pd–Cu": 2.64, "Pd–Sb": 2.75}, "neighbours": {"Pd": "2 Cu at 2.64 Å and 6 Sb at 2.75 Å", "Cu": "2 Pd at 2.64 Å and 6 Sb at 2.76 Å", "Sb": "3 Pd at 2.75 Å and 3 Cu at 2.76 Å"}, "shortest_distances_of_other_pairs_Å": {"Sb–Sb": 3.57}, "lowest_mixture_of_other_formulas": [{"formula": "PdSb2", "space_group": "Pa-3", "share_of_atoms": 0.75, "formation_energy_eV_per_atom": -0.344, "structure_is_from": "the Materials Project"}, {"formula": "Cu", "share_of_atoms": 0.25}], "energy_above_that_mixture_meV_per_atom": 45}, "notes_on_the_results": {"notes": ["The relaxed crystal is itself among the listed phases, one built by analogy.", "No lower state came from starting with parallel or opposed spins."]}, "run_times": {"relaxation_and_ground_state": ["The learned potential PET-MAD, first guess at the structure, which DFT may not use (4 atoms): 11 s on 4 vCPUs (AMD EPYC).", "r²SCAN single point, 8 runs: from 6 s (4 atoms, 525 k-points, light settings) to 13 s (8 atoms, 243 k-points, spin-polarised, light settings) on 4 vCPUs (AMD EPYC), summing to 62 s.", "r²SCAN single point, 2 runs (8 atoms, 288 k-points, spin-polarised, light settings): 9 to 11 s each on 16 vCPUs (AMD EPYC).", "r²SCAN relaxation (4 atoms, 525 k-points, 6 steps): 12 s on 4 vCPUs (AMD EPYC).", "r²SCAN relaxation (4 atoms, 3,159 k-points, 6 steps): 14 s on 16 vCPUs (AMD EPYC).", "r²SCAN single point with band energies (4 atoms, 800 k-points, bands at 330 k-points): 13 s on 4 vCPUs (AMD EPYC).", "r²SCAN single point with density of states (4 atoms, 2,112 k-points): 21 s on 4 vCPUs (AMD EPYC).", "r²SCAN+SOC single point with density of states (4 atoms, 2,112 k-points): 18 s on 16 vCPUs (AMD EPYC).", "Together these used 22 vCPU-minutes."]}}